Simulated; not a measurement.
{"series": "HCOOH* → HCO* + OH* on Ru(10-15)", "what_changes": "the layer that covers the face", "about": "These values are gathered from the members' own records, and the series may have further members that aren't given here. A pair of members is compared in the methods that have both. The methods disagree on it if two put it in opposite orders, each by more than any stated margin, and it's otherwise too close to tell if one is within that margin. Signs are counted likewise. A percentage is null where the mean size is within the margin. Agreement between methods doesn't show that they're right.", "quantities": [{"quantity": "the top above the free molecule, in eV", "methods_and_checks": ["Plane-wave PAW DFT. rev-vdW-DF2 made the structures and vibrations, from starts that learned potentials proposed, and r²SCAN+rVV10, optB88-vdW and RPBE are single points on those structures. optB88-vdW is close kin to rev-vdW-DF2, so their agreement shows little. RPBE has no dispersion, so it binds large fragments too weakly, to the slab and to each other. A star marks what is adsorbed. Energies are electronic, with no zero-point energy unless they say so. PET-MAD ran with D3 dispersion. A covered cell keeps its whole layer, and no barrier to getting through that is counted. Against 15 barriers of small molecules on Ru, Rh, Ir and NiAl, derived from measurements (three are those of functionals that match molecular beams, one of them RPBE), the mean absolute error was 0.41 eV (46% of the mean size) in rev-vdW-DF2, 0.50 (55%) in r²SCAN+rVV10, 0.35 (39%) in optB88-vdW and 0.16 (18%) in RPBE. On average rev-vdW-DF2 put the 7 from the gas 0.56 eV (77%) too low, the 5 splittings on the surface 0.29 eV (31%) too low and the 3 recombinations 0.28 eV (22%) too high. In rev-vdW-DF2, 29 differences between them of over 0.2 eV (0.87 on average) were 58% off, and 86% had the right sign. So rev-vdW-DF2 missed our pass mark (0.2 eV and 25%, with differences under 50% off and 85% right in sign). RPBE met it. Trends between faces are barely tested. No measured case had a halogen, a precursor or a large ligand, or was on Mo or a silicide. That check is of clean faces. Among spectators only two values were checked, water's binding among O on Ru and CO's barrier to burning among O on Rh (with 0.44 of a layer, against the measured 0.5), and the mean absolute error was 0.18 eV (20% of the mean size) in rev-vdW-DF2, 0.33 (37%) in r²SCAN+rVV10, 0.18 (21%) in optB88-vdW and 0.27 (30%) in RPBE. These are too few for a pass."], "members": [{"member": "none", "rev-vdW-DF2": -0.87, "r²SCAN+rVV10": -1.12, "optB88-vdW": -0.9, "RPBE": -0.1}, {"member": "cymene*, 1 in the cell, or 0.6 a nm² (cymene is p-cymene, C10H14)", "note": "Its own record lists doubts.", "rev-vdW-DF2": -0.84, "r²SCAN+rVV10": -1.07, "optB88-vdW": -0.97, "RPBE": 0.11}, {"member": "chd*, 2 in the cell, or 1.2 a nm² (chd is 1,3-cyclohexadiene, C6H8)", "note": "Its own record lists doubts.", "rev-vdW-DF2": -0.69, "r²SCAN+rVV10": -0.89, "optB88-vdW": -0.75, "RPBE": 0.08}, {"member": "dmbd*, 2 in the cell, or 1.2 a nm² (dmbd is 2,3-dimethylbutadiene, C6H10)", "note": "Its own record lists doubts.", "rev-vdW-DF2": -0.91, "r²SCAN+rVV10": -1.14, "optB88-vdW": -0.98, "RPBE": -0.08}, {"member": "dmpd*, 2 in the cell, or 1.2 a nm² (dmpd is 2,4-dimethylpentadienyl, C7H11)", "note": "Its own record lists doubts.", "rev-vdW-DF2": -0.78, "r²SCAN+rVV10": -0.97, "optB88-vdW": -0.93, "RPBE": 0.03}, {"member": "(Cp)*, 3 in the cell, or 1.8 a nm² (Cp is cyclopentadienyl, C5H5)", "note": "Its own record lists doubts.", "rev-vdW-DF2": -0.76, "r²SCAN+rVV10": -0.98, "optB88-vdW": -0.82, "RPBE": 0.15}, {"member": "(EtCp)*, 3 in the cell, or 1.8 a nm² (EtCp is ethylcyclopentadienyl, C7H9)", "note": "Its own record lists doubts.", "rev-vdW-DF2": -0.79, "r²SCAN+rVV10": -0.98, "optB88-vdW": -0.89, "RPBE": 0.22}, {"member": "PhEt*, 3 in the cell, or 1.8 a nm² (PhEt is ethylbenzene, C8H10)", "note": "Its own record lists doubts.", "rev-vdW-DF2": -0.95, "r²SCAN+rVV10": -1.19, "optB88-vdW": -1.03, "RPBE": 0.23}, {"member": "acac*, 3 in the cell, or 1.8 a nm² (acac is acetylacetonate, C5H7O2)", "note": "Its own record lists doubts.", "rev-vdW-DF2": -1.12, "r²SCAN+rVV10": -1.41, "optB88-vdW": -1.05, "RPBE": 0.15}, {"member": "tmm*, 3 in the cell, or 2.2 a nm² (tmm is trimethylenemethane, C4H6)", "note": "Its own record lists doubts.", "rev-vdW-DF2": -0.72, "r²SCAN+rVV10": -0.91, "optB88-vdW": -0.84, "RPBE": -0.01}, {"member": "Me-amd*, 4 in the cell, or 2.4 a nm² (Me-amd is N,N'-dimethylacetamidinate, C4H9N2)", "note": "Its own record lists doubts.", "rev-vdW-DF2": -0.56, "r²SCAN+rVV10": -0.79, "optB88-vdW": -0.66, "RPBE": 0.84}, {"member": "C2H5*, 8 in the cell, or 5.9 a nm²", "note": "Its own record lists doubts. ", "rev-vdW-DF2": 0.22, "r²SCAN+rVV10": -0.01, "optB88-vdW": 0.07, "RPBE": 1.77}, {"member": "CO*, 12 in the cell, or 8.9 a nm²", "note": "Its own record lists doubts. ", "rev-vdW-DF2": 0.16, "r²SCAN+rVV10": -0.2, "optB88-vdW": 0.22, "RPBE": 1.85}, {"member": "O*, 12 in the cell, or 8.9 a nm²", "note": "Its own record lists doubts. ", "rev-vdW-DF2": 0.3, "r²SCAN+rVV10": 0.14, "optB88-vdW": 0.21, "RPBE": 1.34}], "agreement": {"margin": 0.05, "all methods but RPBE": {"on_each_member's_sign": {"agree": 12, "disagree": 1, "too_close_to_tell": 1}, "on_each_pair's_order": {"agree": 73, "disagree": 1, "too_close_to_tell": 17}}, "all methods": {"on_each_member's_sign": {"agree": 3, "disagree": 8, "too_close_to_tell": 3}, "on_each_pair's_order": {"agree": 51, "disagree": 22, "too_close_to_tell": 18}}, "r²SCAN+rVV10 against rev-vdW-DF2": {"on_each_member's_sign": {"agree": 12, "disagree": 1, "too_close_to_tell": 1}, "on_each_pair's_order": {"agree": 82, "disagree": 0, "too_close_to_tell": 9}, "mean_difference": -0.229, "mean_absolute_difference_as_percent_of_the_mean_size": 33.2, "mean_absolute_difference_in_changes_between_members_as_percent_of_their_mean_size": 10.8}, "optB88-vdW against rev-vdW-DF2": {"on_each_member's_sign": {"agree": 14, "disagree": 0}, "on_each_pair's_order": {"agree": 73, "disagree": 1, "too_close_to_tell": 17}, "mean_difference": -0.0721, "mean_absolute_difference_as_percent_of_the_mean_size": 13.1, "mean_absolute_difference_in_changes_between_members_as_percent_of_their_mean_size": 15.4}, "RPBE against rev-vdW-DF2": {"on_each_member's_sign": {"agree": 5, "disagree": 7, "too_close_to_tell": 2}, "on_each_pair's_order": {"agree": 56, "disagree": 19, "too_close_to_tell": 16}, "mean_difference": 1.06, "mean_absolute_difference_as_percent_of_the_mean_size": 154.0, "mean_absolute_difference_in_changes_between_members_as_percent_of_their_mean_size": 73.5}}}]}